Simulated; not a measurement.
{"formula": "MnFeCo2Ga4", "space_group": "C2/m", "property": "plasma frequency and Fermi velocity", "method": {"name": "r²SCAN", "program": "The DFT code and BoltzTraP2 26.3.1", "known_error": "In our tests on 28 metals, its plasma frequencies missed the measured ones by 13% in the median and were mostly too high, most of all in the magnets Fe and FeSn, at 1.7 and 2.6 times the measured."}, "notes": ["BoltzTraP2 interpolated the bands from 5913 irreducible k-points. The sums over the Fermi surface are at 300 K, without spin–orbit coupling. The plasma frequency is Drude's, unscreened. All electrons are taken to have one mean free path λ, which isn't calculated. Correlations that make electrons heavier are left out.", "These are the figures of the magnetic order that is given, and can change much with that order.", "The remaining notes are on the crystal's structure and ground state.", "r²SCAN puts the magnetic metals Cr, Fe and Co too low in energy beside many of their compounds, so one that has been made can seem unstable, most of all where that element is among its competing phases.", "r²SCAN can give a metal moments that are too large, or that the real one lacks, and can choose the wrong order."], "caution": "The crystal's structure or ground state is in some doubt; see the notes after the results.", "structure": {"cell": {"a": 8.17, "b": 3.759, "c": 7.507, "beta": 117.43}, "sites": [["Mn", "2a", 0, 0, 0], ["Fe", "2c", 0, 0, 0.5], ["Co", "4i", 0.4954, 0, 0.2548], ["Ga", "4i", 0.248, 0, 0.3763], ["Ga", "4i", 0.2515, 0, 0.8733]], "relaxed_in": "r²SCAN", "starting_structure": "a calculated one from the Alexandria database"}, "values": {"plasma_frequency_eV": 2.59, "rms_fermi_velocity_1e5_m_per_s": 3.33, "resistivity_times_mean_free_path_1e-16_ohm_m2": 26.1, "lowest_plasma_frequency_eV": 2.09, "highest_plasma_frequency_eV": 3.13, "resistivity_times_mean_free_path_along_best_axis_1e-16_ohm_m2": 17.9, "resistivity_times_mean_free_path_along_worst_axis_1e-16_ohm_m2": 37.9}, "ground_state": {"method": "r²SCAN", "program": "dft", "energy_above_hull_meV_per_atom": 92, "magnetic_order": "antiferromagnetic"}, "notes_on_the_results": {"notes": ["The plasma frequency is 3.13 eV along b, 2.44 along [10−1] and 2.09 at 5° from [101], with a root mean square of 2.59. On their own k-mesh, these sums have 0.30 states per eV and atom at the Fermi level.", "The resistivity times λ is 17.9 × 10⁻¹⁶ Ω m² along b, 30.8 along [10−1] and 37.9 at 7° from [101], with a harmonic mean of 26.1.", "The remaining notes are on the crystal's structure and ground state.", "The crystal's relaxation began in space group R-3m with 8 atoms in the primitive cell, and didn't keep that symmetry.", "Against the structure on which the magnetic orders were first compared, the lowest one's relaxation strains the crystal by up to 18.5% and shifts atoms by up to 0.06 Å."]}, "run_times": {"this_property": ["r²SCAN single point with band energies, 25 runs (16 atoms, 420 k-points, spin-polarised): from 54 s (bands at 423 k-points) to 2.2 min (bands at 493 k-points) on 16 vCPUs (Intel Xeon), summing to 38 min.", "BoltzTraP2, band interpolation and Boltzmann transport, 4 runs (16 atoms, 14 bands): from 3 s (104 irreducible k-points) to 27 s (2,117 irreducible k-points) on 4 vCPUs (AMD EPYC), summing to 44 s.", "BoltzTraP2, band interpolation and Boltzmann transport (16 atoms, 14 bands, 5,913 irreducible k-points): 97 s on 32 vCPUs (AMD EPYC).", "Together these used 11 vCPU-hours."]}}